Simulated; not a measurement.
{"formula": "Tl2PbSiO4", "space_group": "Pmn2_1", "property": "Bader charges", "method": {"name": "r²SCAN+rVV10, with Bader's analysis of the density", "program": "our DFT code", "known_error": "In our tests on over 100 crystals, our DFT code's and VASP's mean charges of an element differed by 0.01 e in the median, and by about 0.3 e at most, in perchlorates, where our DFT code's match a calculation with all the electrons."}, "notes": ["Sites are numbered by element in the order of the structure's list, and are given only where an element's atoms differ by 0.05 e or more.", "A Bader charge is not an oxidation state: in a salt it's usually smaller, and in an alloy it also counts how the atoms share the space.", "Our own script averages the atoms' charges, and gives any maximum of the density on a bond between two like atoms of a non-metal or metalloid to those atoms.", "The values leave out spin–orbit coupling.", "The remaining notes are on the crystal's structure and ground state.", "The gap in r²SCAN+rVV10 is typically 20 to 30% too narrow, by our tests.", "With spin–orbit coupling a gap in r²SCAN+rVV10 is usually too narrow, so it needn't be nearer the real one than the gap without."], "values": {"mean_charges_e": {"Tl": 0.69, "Pb": 1.35, "Si": 3.29, "O": -1.5}, "charges_of_unlike_sites_e": {"O1": -1.46, "O2": -1.48, "O3": -1.53}, "mean_basin_volumes_Å3": {"Tl": 29.8, "Pb": 23.1, "Si": 2.9, "O": 15.6}}, "structure": {"cell": {"a": 7.597, "b": 7.57, "c": 5.151}, "sites": [["Tl", "4b", 0.2188, 0.1772, 0], ["Pb", "2a", 0, 0.6913, 0.0044], ["Si", "2a", 0, 0.4102, 0.4782], ["O", "2a", 0, 0.413, 0.1542], ["O", "2a", 0, 0.621, 0.5674], ["O", "4b", 0.1782, 0.3143, 0.5781]], "relaxed_in": "r²SCAN+rVV10", "starting_structure": "a calculated one from the Alexandria database"}, "ground_state": {"method": "r²SCAN+rVV10", "program": "our DFT code", "energy_above_hull_meV_per_atom": 44, "magnetic_order": "none"}, "run_times": {"this_property": ["Our DFT code, r²SCAN+rVV10 single point with Bader charges (16 atoms, 128 k-points): 31 s on 4 vCPUs (AMD EPYC)."]}}